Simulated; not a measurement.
{"formula": "Sr2PdAuAs2", "space_group": "P-6m2", "property": "relaxed structure and formation energy", "method": {"name": "r²SCAN", "program": "dft", "known_error": "On compounds other than oxides and halides in our tests, it missed measured formation enthalpies by 0.06 eV per atom and volumes by 1.6% on average. Its competing phases and elements may have used any of our builds. Put on one zero, their energies agreed within 0.13 meV per atom in nine of ten, but about one magnetic run in fifty ended in another state."}, "notes": ["A learned potential took the relaxation's first steps, and DFT finished it. No distortion of lower symmetry was looked for, except any that an order of spins or orbitals brings, so the crystal may be unstable against one.", "The values with spin–orbit coupling rest on a further run, with no atom moved. All the others leave it out.", "The hull is built from a list of measured and predicted phases of these elements, in the same method. Most of those were relaxed by a learned potential and then loosely by DFT, which in a few left the potential's cell as it was.", "In our tests the cohesive energies of 22 transition metals missed by 0.4 eV per atom on average, and a compound carries its elements' errors in proportion.", "The states at the Fermi level are averaged over about 0.1 eV.", "A label such as As1 counts that element's sites, in the structure's order.", "The formation energy is relative to fcc Sr (ferromagnetic in r²SCAN, unlike the real metal; the moments lower that metal by about 8 meV per Sr atom), fcc Pd (ferromagnetic in r²SCAN, unlike the real metal; the moments lower that metal by about 10 meV per Pd atom), fcc Au and black As (not its usual form).", "Our list of phases has no other structure of this formula, so none was compared."], "values": {"formation_energy_eV_per_atom": -1.077, "energy_above_hull_meV_per_atom": 0, "cohesive_energy_eV_per_atom": 3.89, "band_gap_eV": 0.0, "states_at_fermi_level_per_eV_per_atom": 0.19, "unenhanced_sommerfeld_coefficient_mJ_per_K2_per_mol_of_atoms": 0.45, "density_g_per_cm3": 7.17, "volume_Å3_per_atom": 24.26, "magnetic_order": "none", "formation_energy_with_spin_orbit_eV_per_atom": -1.08, "band_gap_with_spin_orbit_eV": 0.0, "states_at_fermi_level_with_spin_orbit_per_eV_per_atom": 0.2, "dimensions_of_bonding": 3, "is_polar": false, "nearest_neighbours_Å": {"Au–As": 2.53, "Pd–As": 2.53, "Sr–Pd": 3.3}, "neighbours": {"Sr": "3 Pd at 3.30 Å, 6 As (3 at 3.30 and 3 at 3.40 Å) and 3 Au at 3.40 Å [SrAs₆ octahedron, angles 80 to 98°]", "Pd": "3 As at 2.53 Å and 6 Sr at 3.30 Å [PdAs₃ trigonal plane]", "Au": "3 As at 2.53 Å and 6 Sr at 3.40 Å [AuAs₃ trigonal plane]", "As1": "3 Au at 2.53 Å and 6 Sr at 3.40 Å", "As2": "3 Pd at 2.53 Å and 6 Sr at 3.30 Å"}, "lowest_mixture_of_other_formulas": [{"formula": "SrAuAs", "space_group": "P6_3/mmc", "share_of_atoms": 0.5, "formation_energy_eV_per_atom": -1.062, "structure_is_from": "the Materials Project"}, {"formula": "SrPdAs", "space_group": "I4_1md", "share_of_atoms": 0.5, "formation_energy_eV_per_atom": -1.082, "structure_is_from": "OQMD"}], "energy_above_that_mixture_meV_per_atom": -6}, "structure": {"cell": {"a": 4.375, "c": 8.783}, "sites": [["Sr", "2g", 0, 0, 0.2415], ["Pd", "1c", "1/3", "2/3", 0], ["Au", "1f", "2/3", "1/3", 0.5], ["As", "1d", "1/3", "2/3", 0.5], ["As", "1e", "2/3", "1/3", 0]], "relaxed_in": "r²SCAN", "before_relaxation": {"source": "a calculated one from the Open Quantum Materials Database", "space_group": "P-6m2", "cell": {"a": 4.405, "c": 8.853}, "sites": [["Sr", "2g", 0, 0, 0.2403], ["Pd", "1c", "1/3", "2/3", 0], ["Au", "1f", "2/3", "1/3", 0.5], ["As", "1d", "1/3", "2/3", 0.5], ["As", "1e", "2/3", "1/3", 0]]}}, "notes_on_the_results": {"notes": ["Through its 6 As, Sr shares faces with 2 Sr, edges with 6 Sr, 3 Pd and 3 Au, and corners with 12 Sr (Sr–As–Sr 135 to 136°), 3 Pd and 3 Au. Through its 3 As, Pd shares edges with 6 Sr, and corners with 6 Sr and 6 Pd (Pd–As–Pd 120°). Through its 3 As, Au shares edges with 6 Sr, and corners with 6 Sr and 6 Au (Au–As–Au 120°).", "No lower state came from starting with parallel spins."]}, "run_times": {"relaxation_and_ground_state": ["The learned potential PET-MAD, first guess at the structure, which DFT may not use (6 atoms): 10 s on 4 vCPUs (AMD EPYC).", "r²SCAN single point, 5 runs (6 atoms): from 8 s (256 k-points, light settings) to 16 s (726 k-points) on 4 vCPUs (AMD EPYC), summing to 59 s.", "r²SCAN relaxation (6 atoms, 405 k-points, 5 steps): 21 s on 4 vCPUs (AMD EPYC).", "r²SCAN single point with band energies (6 atoms, 405 k-points, bands at 147 k-points): 31 s on 4 vCPUs (AMD EPYC).", "r²SCAN single point with density of states (6 atoms, 196 k-points, 1,568-point k-mesh for the density of states): 19 s on 4 vCPUs (AMD EPYC).", "r²SCAN+SOC single point with density of states (6 atoms, 196 k-points, 1,568-point k-mesh for the density of states): 17 s on 16 vCPUs (AMD EPYC).", "Together these used 14 vCPU-minutes."]}}